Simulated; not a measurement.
{"formula": "Y2In5Ge", "space_group": "Pmmm", "property": "relaxed structure and formation energy", "method": {"name": "r²SCAN", "program": "dft", "known_error": "On alloys and other crystals with few anions or none in our tests, it missed measured formation enthalpies by 0.05 eV per atom and volumes by 1.5% on average. Its competing phases and elements may have used any of our builds. Put on one zero, their energies agreed within 0.13 meV per atom in nine of ten, but about one magnetic run in fifty ended in another state."}, "notes": ["A learned potential took the relaxation's first steps, and DFT finished it. No distortion of lower symmetry was looked for, except any that an order of spins or orbitals brings, so the crystal may be unstable against one.", "The hull is built from a list of measured and predicted phases of these elements, in the same method. Most of those were relaxed by a learned potential and then loosely by DFT, which in a few left the potential's cell as it was.", "In our tests the cohesive energies of 22 transition metals missed by 0.4 eV per atom on average, and a compound carries its elements' errors in proportion.", "The states at the Fermi level are averaged over about 0.1 eV.", "A label such as In1 counts that element's sites, in the structure's order.", "The formation energy is relative to hcp Y (ferromagnetic in r²SCAN, unlike the real metal; the moments lower that metal by about 40 meV per Y atom), tetragonal In and diamond Ge.", "Our list of phases has no other structure of this formula, so none was compared."], "structure": {"cell": {"a": 4.449, "b": 4.768, "c": 8.985}, "sites": [["Y", "2q", 0, 0, 0.2651], ["In", "1b", 0.5, 0, 0], ["In", "1e", 0, 0.5, 0], ["In", "1g", 0, 0.5, 0.5], ["In", "2t", 0.5, 0.5, 0.2541], ["Ge", "1d", 0.5, 0, 0.5]], "relaxed_in": "r²SCAN", "before_relaxation": {"source": "a calculated one, made by putting other elements into a structure from the Materials Project or the Crystallography Open Database and relaxing it with the learned potential PET-OMat", "space_group": "Pmmm", "cell": {"a": 4.496, "b": 4.809, "c": 9.052}, "sites": [["Y", "2q", 0, 0, 0.2657], ["In", "1b", 0.5, 0, 0], ["In", "1e", 0, 0.5, 0], ["In", "1g", 0, 0.5, 0.5], ["In", "2t", 0.5, 0.5, 0.2539], ["Ge", "1d", 0.5, 0, 0.5]]}}, "values": {"formation_energy_eV_per_atom": -0.496, "energy_above_hull_meV_per_atom": 29, "cohesive_energy_eV_per_atom": 3.51, "band_gap_eV": 0.0, "states_at_fermi_level_per_eV_per_atom": 0.37, "unenhanced_sommerfeld_coefficient_mJ_per_K2_per_mol_of_atoms": 0.86, "density_g_per_cm3": 7.18, "volume_Å3_per_atom": 23.83, "magnetic_order": "none", "dimensions_of_bonding": 3, "is_polar": false, "nearest_neighbours_Å": {"Y–Ge": 3.07, "In–In": 3.13, "Y–In": 3.18}, "neighbours": {"Y": "2 Ge at 3.07 Å and 10 In (2 at 3.18, 6 at 3.26 and 2 at 3.37 Å) [cuboctahedron]", "In1": "4 Y at 3.26 Å and 8 In (4 at 3.26 and 4 at 3.30 Å) [cuboctahedron]", "In2": "8 In (4 at 3.19 and 4 at 3.26 Å) and 4 Y at 3.37 Å [cuboctahedron]", "In3": "4 In at 3.13 Å, 4 Y at 3.18 Å and 4 Ge at 3.26 Å [cuboctahedron]", "In4": "6 In (2 at 3.13, 2 at 3.19 and 2 at 3.30 Å), 2 Ge at 3.25 Å and 4 Y at 3.26 Å [cuboctahedron]", "Ge": "4 Y at 3.07 Å and 8 In (4 at 3.25 and 4 at 3.26 Å) [cuboctahedron]"}, "lowest_mixture_of_other_formulas": [{"formula": "YIn3", "space_group": "Pm-3m", "share_of_atoms": 0.833, "formation_energy_eV_per_atom": -0.528, "structure_is_from": "the Materials Project"}, {"formula": "Y3Ge5", "space_group": "Fdd2", "share_of_atoms": 0.111, "formation_energy_eV_per_atom": -0.774, "structure_is_from": "the Materials Project"}, {"formula": "Ge", "share_of_atoms": 0.056}], "energy_above_that_mixture_meV_per_atom": 29}, "notes_on_the_results": {"notes": ["No lower state came from starting with parallel or opposed spins."]}, "run_times": {"relaxation_and_ground_state": ["r²SCAN single point, 9 runs (8 atoms): from 7 s (160 k-points, light settings) to 21 s (448 k-points) on 4 vCPUs (AMD EPYC), summing to 1.8 min.", "r²SCAN single point, 4 runs (16 atoms, spin-polarised, light settings): from 8 s (80 k-points) to 12 s (90 k-points) on 16 vCPUs, summing to 40 s.", "r²SCAN relaxation, 2 runs (8 atoms, 5 steps): 11 s (216 k-points) and 14 s (448 k-points) on 16 vCPUs (AMD EPYC).", "r²SCAN single point with band energies (8 atoms, 252 k-points, bands at 228 k-points): 8 s on 16 vCPUs (AMD EPYC).", "Together these used 27 vCPU-minutes."]}}